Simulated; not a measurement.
{"material": "Ti₅Sn₃ on InP(001)", "family": "metallic compounds on III–V and II–VI semiconductors", "design": {"semiconductor": "InP", "face": "(001)", "contact": "Ti5Sn3"}, "name": "Ti₅Sn₃ on InP(001)", "semiconductor": "InP", "semiconductor_face": "(001)", "contact": "Ti5Sn3", "contact_structure": "relaxed from COD 1541129", "contact_space_group": "P6_3/mcm", "spin": "none, so any magnetic order is left out", "terminating_element": null, "segregated_element": null, "method": "Periodic cells of alternating semiconductor and contact, each with two interfaces and its own orientation of the contact, which takes the strain. The learned potential PET-MAD chose each cell's endings and arrangement. Our DFT code then relaxed all but the semiconductor's middle in r²SCAN (PAW, 480 eV). A barrier joins r²SCAN's Fermi level to the bulk's HSE06 band edges through the electrostatic potential in that middle, with spin–orbit coupling in the valence edge. It and the interface energy are means of the cell's two interfaces. The interface energy is against the bulk semiconductor and the strained contact, whose strain energy is the learned potential's, at the chemical potentials given, and against the pure element for any added atoms. A relaxation has settled once its forces are under 0.12 eV/Å and the next step promises under 0.03 eV, or once they are under 0.35 eV/Å and two steps have gained under 0.03 eV.", "check_against_measurements": {"summary": "This method failed its comparison with measurements on such contacts. Against 47 published barriers of cleanly laid contacts on III–V crystals, nearly all pure metals and two on an antimony-covered face, it was 0.30 eV off (root mean square), and 0.19 eV too low on average. The difference between two contacts on one crystal was 0.22 eV off, which is worse than the 0.17 eV of predicting none, though the difference between two semiconductors under one metal did beat that. These compounds, the ordered alloys and interface energies are unchecked. So these values are this method's, and aren't known to be a real contact's.", "properties": {}}, "notes": ["every interface is clean and at 0 K; the search lets the outer 3 to 4 Å of each crystal mix, which for a reactive metal can take up most or all of the contact, as that may be only 11 Å thick", "the search is short and can miss the lowest arrangement, and the barriers have no image lowering or band bending", "the k-mesh is shifted to leave out the zone's centre, so states at a band's very edge aren't sampled; a negative barrier means that the Fermi level lies in the band, and its size is rough", "VASP supplied the band edges' small steps from the k-mesh to the true extrema, and the spin–orbit shift"], "caution": "Some of these results are doubtful; see the notes after them.", "electron_barrier_eV": 0.37, "hole_barrier_eV": 0.96, "hse06_band_gap_eV": 1.34, "interface_energy_J_per_m2": -0.38, "values_are": "means over the cells", "cells_without_a_result": 0, "barrier_standard_error_eV": 0.13, "barrier_standard_error_is": "from the difference between a cell's two interfaces", "chemical_potentials_against_the_elements_eV": {"In": -0.38, "P": -0.38, "Ti": -0.36, "Sn": -0.59}, "cells": [{"contact_face": "(11-21)", "contact_strains_percent": [-2.2, -5.2], "area_angstrom2": 87.1, "formula": "In40P47Sn18Ti39", "electron_barrier_eV": 0.42, "hole_barrier_eV": 0.92, "interface_energy_J_per_m2": -0.56, "rough_electron_barriers_at_the_semiconductors_upper_and_lower_faces_from_the_field_in_its_middle_eV": [0.67, 0.16], "k_mesh": [4, 4, 1], "largest_force_eV_per_angstrom": 0.046, "relaxation_settled": true, "thickest_mixed_layer_angstrom": 1.9, "contact_atoms": 57, "contact_atoms_over_3.6_angstrom_from_the_semiconductors": 23, "structure_from_the_learned_potential": {"lattice_angstrom": [[4.174, 8.349, 0.0], [-8.349, 4.174, 0.0], [4.32, -1.618, 36.82]], "species": ["Sn", "Sn", "Sn", "Ti", "Ti", "Sn", "Sn", "Sn", "P", "Ti", "Ti", "Ti", "Ti", "Ti", "Ti", "Ti", "Ti", "P", "P", "P", "P", "P", "Ti", "In", "In", "In", "In", "In", "P", "P", "P", "P", "P", "In", "In", "In", "In", "In", "P", "P", "P", "P", "P", "In", "In", "In", "In", "In", "P", "P", "P", "P", "P", "In", "In", "In", "In", "In", "P", "P", "P", "P", "P", "In", "In", "In", "In", "In", "P", "P", "P", "P", "P", "In", "In", "In", "In", "In", "P", "P", "P", "P", "P", "In", "In", "In", "In", "In", "P", "P", "P", "P", "P", "In", "In", "In", "In", "In", "P", "P", "P", "P", "P", "Ti", "Ti", "Ti", "Ti", "Ti", "Ti", "Ti", "P", "Ti", "Sn", "Sn", "Sn", "Ti", "Ti", "Sn", "Sn", "Sn", "Ti", "Ti", "Ti", "Ti", "Ti", "Ti", "Ti", "Ti", "Sn", "Sn", "Sn", "Ti", "Ti", "Sn", "Sn", "Sn", "Ti", "Ti", "Ti", "Ti", "Ti", "Ti", "Ti", "Ti"], "cartesian_positions_angstrom": [[-1.132, 3.89, -15.513], [-4.456, 9.789, -15.512], [-5.966, 6.066, -15.283], [-7.646, 3.915, -15.049], [-3.32, 5.376, -14.943], [-4.9, 3.006, -14.892], [-2.016, 7.9, -14.528], [-1.876, 0.972, -14.502], [1.456, 4.581, -13.59], [0.436, 2.377, -13.374], [-4.75, 7.662, -13.344], [-2.807, 10.321, -13.249], [-0.722, 5.544, -13.187], [-2.637, 3.383, -13.082], [2.561, 6.671, -13.094], [-0.068, 9.353, -12.892], [-5.565, 4.685, -12.785], [-8.001, 4.146, -12.603], [-3.314, 5.775, -12.424], [0.384, 7.249, -11.836], [-4.313, 9.354, -11.631], [-0.672, 3.557, -11.597], [-2.213, 7.985, -11.586], [-6.451, 6.55, -10.69], [-1.475, 10.682, -10.626], [-2.554, 2.001, -10.439], [-1.677, 5.71, -10.118], [2.178, 6.308, -10.11], [-2.037, 8.349, -9.069], [-6.212, 4.335, -9.071], [1.998, 4.138, -8.832], [2.177, 8.445, -8.808], [-2.184, 3.855, -8.577], [-0.006, 8.365, -7.438], [-4.317, 4.249, -7.317], [-4.124, 8.358, -7.506], [0.125, -0.004, -7.432], [-0.008, 4.102, -7.255], [-4.21, 2.089, -5.918], [-4.178, 6.343, -5.907], [-4.154, 10.421, -5.965], [0.028, 2.006, -5.858], [-0.004, 6.281, -5.924], [2.087, 6.262, -4.428], [-2.087, 2.087, -4.428], [-2.087, 6.262, -4.428], [-2.087, 10.436, -4.428], [-6.262, 6.262, -4.428], [2.087, 8.349, -2.952], [-2.087, 4.174, -2.952], [-2.087, 8.349, -2.952], [-6.262, 4.174, -2.952], [2.087, 4.174, -2.952], [-4.174, 8.349, -1.476], [0.0, 0.0, -1.476], [0.0, 4.174, -1.476], [0.0, 8.349, -1.476], [-4.174, 4.174, -1.476], [-4.174, 10.436, 0.0], [0.0, 2.087, 0.0], [0.0, 6.262, 0.0], [-4.174, 2.087, 0.0], [-4.174, 6.262, 0.0], [-2.087, 6.262, 1.476], [-2.087, 10.436, 1.476], [-6.262, 6.262, 1.476], [2.087, 6.262, 1.476], [-2.087, 2.087, 1.476], [-2.087, 8.349, 2.952], [-6.262, 4.174, 2.952], [2.087, 4.174, 2.952], [2.087, 8.349, 2.952], [-2.087, 4.174, 2.952], [0.0, 4.174, 4.428], [0.0, 8.349, 4.428], [-4.174, 4.174, 4.428], [-4.174, 8.349, 4.428], [0.0, 0.0, 4.428], [-0.024, 6.264, 5.887], [-4.14, 2.073, 5.89], [-4.214, 6.282, 5.896], [-4.152, 10.424, 5.922], [0.007, 2.085, 5.926], [-6.268, 6.336, 7.436], [2.065, 6.25, 7.359], [-2.079, 2.035, 7.41], [-2.13, 6.32, 7.352], [-2.023, 10.35, 7.381], [-6.201, 4.148, 8.753], [-2.057, 4.2, 8.76], [1.983, 8.298, 8.911], [-6.239, 8.417, 8.957], [-2.031, 8.312, 8.977], [-4.141, 11.945, 10.055], [-0.033, 4.938, 10.224], [-4.125, 4.269, 10.256], [-4.117, 8.794, 10.475], [-0.019, 8.018, 10.658], [-4.977, 6.291, 11.625], [-1.559, 3.926, 12.19], [-0.449, 0.716, 12.336], [-5.604, 3.02, 12.514], [2.226, 5.686, 12.657], [-3.871, 10.87, 12.725], [-0.244, 5.721, 13.129], [-6.56, 5.273, 13.163], [1.733, 8.017, 13.211], [-3.582, 4.693, 13.212], [-1.374, 8.945, 13.308], [-4.523, 7.887, 13.344], [-2.379, 6.789, 13.432], [-0.998, 2.504, 13.921], [-3.481, 1.973, 14.555], [1.306, 3.584, 14.574], [4.016, 8.341, 15.036], [-5.865, 3.29, 15.008], [2.437, 6.078, 15.109], [-3.298, 9.433, 15.272], [0.138, 7.424, 15.525], [-4.896, 5.766, 15.548], [-2.422, 6.754, 15.993], [-2.993, 3.665, 16.684], [-0.088, 4.639, 16.71], [-0.967, 9.656, 16.719], [-5.323, 8.22, 16.759], [-7.51, 5.902, 16.937], [2.159, 9.102, 16.912], [-3.88, 11.136, 17.557], [1.918, 6.313, 17.893], [-5.615, 3.793, 17.826], [-2.995, 8.49, 18.266], [-4.591, 6.249, 18.442], [-0.388, 7.643, 18.432], [-1.958, 5.359, 18.572], [1.442, 3.446, 19.004], [0.639, 10.131, 18.956], [-1.074, 2.687, 19.345], [2.491, 8.068, 19.946], [-7.169, 4.82, 19.852], [0.405, 5.726, 20.181], [-4.07, 4.224, 20.144], [-1.952, 10.25, 20.08], [-4.881, 9.236, 20.101], [-2.571, 7.108, 20.784]]}, "structure_relaxed_in_r2scan": {"lattice_angstrom": [[4.174, 8.349, 0.0], [-8.349, 4.174, 0.0], [4.301, -1.617, 36.757]], "species": ["Sn", "Sn", "Sn", "Ti", "Ti", "Sn", "Sn", "Sn", "P", "Ti", "Ti", "Ti", "Ti", "Ti", "Ti", "Ti", "Ti", "P", "P", "P", "P", "P", "Ti", "In", "In", "In", "In", "In", "P", "P", "P", "P", "P", "In", "In", "In", "In", "In", "P", "P", "P", "P", "P", "In", "In", "In", "In", "In", "P", "P", "P", "P", "P", "In", "In", "In", "In", "In", "P", "P", "P", "P", "P", "In", "In", "In", "In", "In", "P", "P", "P", "P", "P", "In", "In", "In", "In", "In", "P", "P", "P", "P", "P", "In", "In", "In", "In", "In", "P", "P", "P", "P", "P", "In", "In", "In", "In", "In", "P", "P", "P", "P", "P", "Ti", "Ti", "Ti", "Ti", "Ti", "Ti", "Ti", "P", "Ti", "Sn", "Sn", "Sn", "Ti", "Ti", "Sn", "Sn", "Sn", "Ti", "Ti", "Ti", "Ti", "Ti", "Ti", "Ti", "Ti", "Sn", "Sn", "Sn", "Ti", "Ti", "Sn", "Sn", "Sn", "Ti", "Ti", "Ti", "Ti", "Ti", "Ti", "Ti", "Ti"], "cartesian_positions_angstrom": [[-1.111, 3.923, -15.484], [-4.44, 9.802, -15.475], [-5.945, 6.067, -15.242], [-7.622, 3.918, -15.004], [-3.309, 5.382, -14.91], [-4.885, 2.99, -14.874], [-2.014, 7.887, -14.495], [-1.841, 0.963, -14.464], [1.465, 4.602, -13.518], [0.435, 2.388, -13.386], [-4.707, 7.635, -13.27], [-2.789, 10.32, -13.205], [-0.72, 5.58, -13.125], [-2.634, 3.359, -13.096], [2.545, 6.7, -13.101], [-0.066, 9.355, -12.901], [-5.556, 4.623, -12.717], [-8.02, 4.147, -12.566], [-3.316, 5.725, -12.39], [0.405, 7.289, -11.782], [-4.312, 9.383, -11.596], [-0.682, 3.51, -11.592], [-2.227, 7.945, -11.599], [-6.407, 6.618, -10.73], [-1.545, 10.634, -10.594], [-2.594, 2.001, -10.469], [-1.637, 5.69, -10.145], [2.201, 6.34, -10.093], [-2.051, 8.292, -9.059], [-6.189, 4.341, -9.112], [1.979, 4.156, -8.826], [2.177, 8.477, -8.807], [-2.181, 3.863, -8.59], [-0.003, 8.352, -7.434], [-4.315, 4.257, -7.335], [-4.141, 8.355, -7.5], [0.142, 0.008, -7.457], [-0.024, 4.095, -7.25], [-4.21, 2.093, -5.928], [-4.184, 6.337, -5.904], [-4.153, 10.433, -5.974], [0.03, 2.004, -5.859], [-0.006, 6.272, -5.918], [2.087, 6.262, -4.428], [-2.087, 2.087, -4.428], [-2.087, 6.262, -4.428], [-2.087, 10.436, -4.428], [-6.262, 6.262, -4.428], [2.087, 8.349, -2.952], [-2.087, 4.174, -2.952], [-2.087, 8.349, -2.952], [-6.262, 4.174, -2.952], [2.087, 4.174, -2.952], [-4.174, 8.349, -1.476], [0.0, 0.0, -1.476], [0.0, 4.174, -1.476], [0.0, 8.349, -1.476], [-4.174, 4.174, -1.476], [-4.174, 10.436, 0.0], [0.0, 2.087, 0.0], [0.0, 6.262, 0.0], [-4.174, 2.087, 0.0], [-4.174, 6.262, 0.0], [-2.087, 6.262, 1.476], [-2.087, 10.436, 1.476], [-6.262, 6.262, 1.476], [2.087, 6.262, 1.476], [-2.087, 2.087, 1.476], [-2.087, 8.349, 2.952], [-6.262, 4.174, 2.952], [2.087, 4.174, 2.952], [2.087, 8.349, 2.952], [-2.087, 4.174, 2.952], [0.0, 4.174, 4.428], [0.0, 8.349, 4.428], [-4.174, 4.174, 4.428], [-4.174, 8.349, 4.428], [0.0, 0.0, 4.428], [-0.032, 6.262, 5.893], [-4.14, 2.073, 5.884], [-4.223, 6.282, 5.888], [-4.153, 10.426, 5.92], [0.011, 2.082, 5.923], [-6.268, 6.327, 7.441], [2.063, 6.235, 7.361], [-2.076, 2.02, 7.402], [-2.151, 6.32, 7.356], [-2.019, 10.353, 7.382], [-6.192, 4.143, 8.771], [-2.078, 4.187, 8.75], [1.973, 8.287, 8.906], [-6.211, 8.4, 8.965], [-2.019, 8.318, 8.982], [-4.15, 11.934, 10.028], [-0.04, 4.911, 10.172], [-4.115, 4.197, 10.293], [-4.073, 8.818, 10.496], [-0.014, 7.926, 10.666], [-4.943, 6.258, 11.656], [-1.537, 3.898, 12.166], [-0.45, 0.773, 12.306], [-5.586, 3.077, 12.508], [2.241, 5.739, 12.625], [-3.854, 10.914, 12.702], [-0.226, 5.755, 13.044], [-6.572, 5.303, 13.192], [1.741, 8.056, 13.222], [-3.535, 4.694, 13.229], [-1.37, 8.963, 13.29], [-4.533, 7.892, 13.335], [-2.358, 6.803, 13.414], [-1.002, 2.524, 13.994], [-3.498, 1.981, 14.531], [1.315, 3.612, 14.551], [4.021, 8.349, 15.037], [-5.866, 3.291, 15.02], [2.439, 6.091, 15.091], [-3.304, 9.444, 15.255], [0.124, 7.4, 15.491], [-4.887, 5.75, 15.544], [-2.43, 6.75, 15.988], [-2.975, 3.65, 16.657], [-0.109, 4.628, 16.685], [-0.978, 9.656, 16.699], [-5.309, 8.225, 16.727], [-7.502, 5.902, 16.918], [2.15, 9.093, 16.894], [-3.887, 11.146, 17.563], [1.912, 6.313, 17.876], [-5.614, 3.797, 17.828], [-2.993, 8.48, 18.25], [-4.605, 6.259, 18.422], [-0.382, 7.655, 18.408], [-1.97, 5.375, 18.538], [1.44, 3.454, 18.971], [0.641, 10.132, 18.933], [-1.08, 2.709, 19.3], [2.496, 8.074, 19.9], [-7.17, 4.837, 19.83], [0.372, 5.729, 20.158], [-4.053, 4.247, 20.137], [-1.977, 10.253, 20.055], [-4.863, 9.257, 20.078], [-2.573, 7.122, 20.761]]}}, {"contact_face": "(10-11)", "contact_strains_percent": [3.9, -5.4], "area_angstrom2": 69.7, "formula": "In32P37Sn20Ti37", "electron_barrier_eV": 0.33, "hole_barrier_eV": 1.01, "interface_energy_J_per_m2": -0.2, "k_mesh": [4, 4, 1], "largest_force_eV_per_angstrom": 0.115, "relaxation_settled": true, "thickest_mixed_layer_angstrom": 2.4, "contact_atoms": 57, "contact_atoms_over_3.6_angstrom_from_the_semiconductors": 30, "structure_from_the_learned_potential": {"lattice_angstrom": [[-8.349, 0.0, 0.0], [-4.174, -8.349, 0.0], [0.058, -1.124, 40.05]], "species": ["Sn", "Ti", "Ti", "Ti", "Sn", "Ti", "Sn", "Ti", "Sn", "Ti", "Ti", "Ti", "P", "P", "P", "Ti", "P", "In", "In", "In", "In", "P", "P", "P", "P", "In", "In", "In", "In", "P", "P", "P", "P", "In", "In", "In", "In", "P", "P", "P", "P", "In", "In", "In", "In", "P", "P", "P", "P", "In", "In", "In", "In", "P", "P", "P", "P", "In", "In", "In", "In", "P", "P", "P", "P", "In", "In", "In", "In", "P", "P", "P", "P", "In", "In", "In", "In", "P", "P", "Ti", "P", "Ti", "Sn", "P", "Ti", "Ti", "Sn", "Ti", "Ti", "P", "Ti", "Sn", "Ti", "Sn", "Ti", "Sn", "Ti", "Ti", "Sn", "Ti", "Sn", "Ti", "Ti", "Sn", "Ti", "Ti", "Sn", "Ti", "Ti", "Sn", "Ti", "Sn", "Ti", "Ti", "Sn", "Ti", "Sn", "Ti", "Ti", "Sn", "Ti", "Ti", "Sn", "Ti", "Ti", "Sn"], "cartesian_positions_angstrom": [[-4.484, -1.963, -15.634], [-6.229, -4.208, -15.586], [-9.404, -5.581, -14.976], [-7.14, -1.157, -15.052], [-3.669, -4.747, -14.562], [-2.003, -2.582, -14.276], [-1.061, -0.006, -13.829], [-3.986, -0.088, -13.56], [-7.919, -3.508, -13.29], [-6.304, -5.872, -13.286], [-11.144, -7.01, -13.08], [-5.084, -2.974, -12.881], [-6.216, -0.863, -12.713], [-8.786, -6.217, -12.622], [-3.025, -1.886, -12.142], [-2.202, -4.254, -12.033], [-4.391, -5.267, -11.949], [-6.41, -6.316, -10.44], [-6.91, -2.145, -10.395], [-10.58, -6.554, -10.267], [-1.369, -1.919, -10.159], [-10.416, -4.228, -9.041], [-6.32, -4.202, -8.945], [-6.226, -8.266, -8.773], [-6.237, -0.179, -8.77], [0.032, 0.049, -7.276], [-4.147, -0.029, -7.327], [-8.359, -4.212, -7.419], [-4.189, -4.157, -7.523], [-4.164, -6.181, -5.91], [-8.356, -6.266, -5.903], [-8.362, -2.113, -5.92], [-4.163, -2.14, -5.924], [-6.262, -2.087, -4.428], [-2.087, -2.087, -4.428], [-6.262, -6.262, -4.428], [-10.436, -6.262, -4.428], [-10.436, -8.349, -2.952], [-6.262, -8.349, -2.952], [-6.262, -4.174, -2.952], [-2.087, -4.174, -2.952], [-4.174, -4.174, -1.476], [-8.349, -4.174, -1.476], [0.0, 0.0, -1.476], [-4.174, 0.0, -1.476], [-4.174, -2.087, 0.0], [-8.349, -2.087, 0.0], [-4.174, -6.262, 0.0], [-8.349, -6.262, 0.0], [-10.436, -6.262, 1.476], [-6.262, -6.262, 1.476], [-6.262, -2.087, 1.476], [-2.087, -2.087, 1.476], [-2.087, -4.174, 2.952], [-6.262, -4.174, 2.952], [-10.436, -8.349, 2.952], [-6.262, -8.349, 2.952], [-4.174, 0.0, 4.428], [0.0, 0.0, 4.428], [-4.174, -4.174, 4.428], [-8.349, -4.174, 4.428], [-8.349, -6.248, 5.934], [-4.22, -6.263, 5.914], [-4.131, -2.101, 5.886], [-8.36, -2.087, 5.92], [-2.091, -2.088, 7.426], [-6.226, -2.146, 7.312], [-10.483, -6.181, 7.356], [-6.273, -6.284, 7.447], [-6.101, -0.011, 8.682], [-6.201, -4.152, 8.908], [-10.43, -4.132, 8.949], [-2.192, -0.057, 8.994], [-12.38, -8.344, 9.99], [-8.278, -4.586, 10.358], [-8.502, -7.47, 10.367], [-4.156, -3.886, 10.474], [-3.828, -6.37, 11.638], [-8.7, -1.992, 11.717], [-2.515, -0.918, 12.074], [-5.9, -6.942, 12.2], [-6.529, -2.609, 12.646], [-5.23, -0.063, 13.02], [-7.875, -4.715, 13.092], [-12.421, -8.318, 13.21], [-10.215, -5.708, 13.372], [-3.732, -3.533, 13.397], [-9.316, -2.857, 14.07], [-7.131, -6.881, 14.303], [-2.001, -0.748, 14.434], [-6.202, -4.062, 14.901], [-4.381, -6.151, 14.984], [-4.13, -1.537, 15.292], [-7.093, -1.527, 15.316], [-10.266, -7.328, 15.593], [-8.728, -5.076, 15.837], [-2.884, -4.116, 16.438], [-1.01, -0.342, 16.558], [-7.861, -7.854, 17.111], [-6.206, -5.622, 17.119], [-5.213, -3.076, 17.478], [-8.17, -3.071, 17.523], [-6.222, -0.527, 17.864], [-3.636, -6.622, 17.884], [-9.432, -5.797, 18.622], [-2.892, -1.972, 18.637], [-8.644, -1.105, 19.299], [-6.097, -7.228, 19.295], [-4.158, -4.67, 19.679], [-7.121, -4.692, 19.695], [-6.095, -2.153, 20.03], [-8.638, -8.272, 20.072], [-11.232, -7.41, 20.701], [-9.428, -3.566, 20.795], [-3.661, -2.672, 21.427], [-2.015, -0.465, 21.496], [-5.166, -6.285, 21.872], [-8.112, -6.341, 21.895], [-6.154, -3.747, 22.242], [-7.804, -1.541, 22.195], [-5.232, -0.626, 22.891], [-2.794, -5.138, 22.791], [-8.605, -4.313, 23.585], [-1.873, -2.115, 23.598], [-4.103, -7.964, 23.956], [-7.065, -7.954, 24.118]]}, "structure_relaxed_in_r2scan": {"lattice_angstrom": [[-8.349, 0.0, 0.0], [-4.174, -8.349, 0.0], [0.049, -1.165, 40.028]], "species": ["Sn", "Ti", "Ti", "Ti", "Sn", "Ti", "Sn", "Ti", "Sn", "Ti", "Ti", "Ti", "P", "P", "P", "Ti", "P", "In", "In", "In", "In", "P", "P", "P", "P", "In", "In", "In", "In", "P", "P", "P", "P", "In", "In", "In", "In", "P", "P", "P", "P", "In", "In", "In", "In", "P", "P", "P", "P", "In", "In", "In", "In", "P", "P", "P", "P", "In", "In", "In", "In", "P", "P", "P", "P", "In", "In", "In", "In", "P", "P", "P", "P", "In", "In", "In", "In", "P", "P", "Ti", "P", "Ti", "Sn", "P", "Ti", "Ti", "Sn", "Ti", "Ti", "P", "Ti", "Sn", "Ti", "Sn", "Ti", "Sn", "Ti", "Ti", "Sn", "Ti", "Sn", "Ti", "Ti", "Sn", "Ti", "Ti", "Sn", "Ti", "Ti", "Sn", "Ti", "Sn", "Ti", "Ti", "Sn", "Ti", "Sn", "Ti", "Ti", "Sn", "Ti", "Ti", "Sn", "Ti", "Ti", "Sn"], "cartesian_positions_angstrom": [[-4.499, -1.958, -15.618], [-6.227, -4.196, -15.593], [-9.404, -5.489, -15.042], [-7.164, -1.161, -15.013], [-3.67, -4.757, -14.54], [-2.0, -2.59, -14.29], [-1.073, -0.012, -13.835], [-3.987, -0.084, -13.58], [-7.899, -3.51, -13.304], [-6.303, -5.87, -13.273], [-11.15, -7.024, -13.101], [-5.084, -2.992, -12.877], [-6.203, -0.866, -12.698], [-8.808, -6.219, -12.699], [-3.04, -1.89, -12.133], [-2.195, -4.272, -12.056], [-4.365, -5.297, -11.94], [-6.415, -6.304, -10.425], [-6.896, -2.149, -10.408], [-10.555, -6.563, -10.272], [-1.354, -1.919, -10.154], [-10.402, -4.244, -9.04], [-6.318, -4.202, -8.925], [-6.232, -8.263, -8.774], [-6.243, -0.19, -8.768], [0.029, 0.058, -7.286], [-4.149, -0.028, -7.327], [-8.364, -4.21, -7.417], [-4.172, -4.155, -7.53], [-4.165, -6.176, -5.904], [-8.357, -6.263, -5.893], [-8.361, -2.11, -5.914], [-4.163, -2.14, -5.917], [-6.262, -2.087, -4.428], [-2.087, -2.087, -4.428], [-6.262, -6.262, -4.428], [-10.436, -6.262, -4.428], [-10.436, -8.349, -2.952], [-6.262, -8.349, -2.952], [-6.262, -4.174, -2.952], [-2.087, -4.174, -2.952], [-4.174, -4.174, -1.476], [-8.349, -4.174, -1.476], [0.0, 0.0, -1.476], [-4.174, 0.0, -1.476], [-4.174, -2.087, 0.0], [-8.349, -2.087, 0.0], [-4.174, -6.262, 0.0], [-8.349, -6.262, 0.0], [-10.436, -6.262, 1.476], [-6.262, -6.262, 1.476], [-6.262, -2.087, 1.476], [-2.087, -2.087, 1.476], [-2.087, -4.174, 2.952], [-6.262, -4.174, 2.952], [-10.436, -8.349, 2.952], [-6.262, -8.349, 2.952], [-4.174, 0.0, 4.428], [0.0, 0.0, 4.428], [-4.174, -4.174, 4.428], [-8.349, -4.174, 4.428], [-8.365, -6.254, 5.926], [-4.22, -6.265, 5.909], [-4.143, -2.098, 5.885], [-8.369, -2.082, 5.912], [-2.097, -2.098, 7.424], [-6.243, -2.157, 7.32], [-10.49, -6.191, 7.379], [-6.28, -6.285, 7.438], [-6.107, -0.022, 8.711], [-6.231, -4.175, 8.884], [-10.475, -4.129, 8.947], [-2.213, -0.056, 8.995], [-12.402, -8.316, 10.0], [-8.316, -4.53, 10.363], [-8.508, -7.433, 10.384], [-4.213, -3.74, 10.478], [-3.791, -6.332, 11.638], [-8.658, -1.998, 11.724], [-2.436, -0.856, 12.057], [-5.871, -6.86, 12.205], [-6.486, -2.625, 12.642], [-5.217, -0.078, 13.03], [-7.858, -4.73, 13.146], [-12.426, -8.29, 13.172], [-10.183, -5.72, 13.36], [-3.695, -3.581, 13.494], [-9.324, -2.867, 14.099], [-7.145, -6.904, 14.316], [-2.003, -0.761, 14.422], [-6.187, -4.059, 14.913], [-4.387, -6.148, 14.982], [-4.115, -1.543, 15.327], [-7.079, -1.525, 15.305], [-10.282, -7.314, 15.586], [-8.72, -5.078, 15.845], [-2.854, -4.122, 16.515], [-1.004, -0.374, 16.568], [-7.849, -7.832, 17.103], [-6.188, -5.62, 17.125], [-5.201, -3.075, 17.494], [-8.157, -3.076, 17.532], [-6.2, -0.527, 17.858], [-3.636, -6.649, 17.882], [-9.452, -5.8, 18.646], [-2.88, -1.928, 18.607], [-8.641, -1.101, 19.29], [-6.114, -7.247, 19.289], [-4.148, -4.694, 19.671], [-7.11, -4.701, 19.691], [-6.102, -2.152, 20.033], [-8.659, -8.268, 20.078], [-11.239, -7.419, 20.723], [-9.431, -3.564, 20.743], [-3.645, -2.683, 21.399], [-2.002, -0.478, 21.467], [-5.174, -6.286, 21.849], [-8.106, -6.33, 21.873], [-6.137, -3.743, 22.214], [-7.805, -1.566, 22.198], [-5.241, -0.675, 22.892], [-2.806, -5.15, 22.789], [-8.61, -4.296, 23.549], [-1.916, -2.117, 23.574], [-4.133, -7.966, 23.919], [-7.083, -7.968, 24.083]]}}], "notes_on_the_results": {"notes": ["in cells 1 and 2 the two interfaces together are rich in the semiconductor's anions, as the search could choose among a face's endings and add atoms; a real contact with fewer to draw on could have another barrier", "the chemical potentials given are in the middle of the range that the two crystals allow; the search could add or remove atoms at those, as if from a reservoir, and the interface energy includes what that gained; had the two crystals been their only source, with pure elements left over, the same cells would give about 0.1 J/m², or less if those elements reacted in turn", "in all of its cells the two crystals have mixed, so the interface isn't abrupt: the barrier there is that of the mixed layer found, and not of the contact's own crystal and face, and the interface energy includes the heat of that reaction, as far as this thin cell and short search let it go"]}, "run_times": ["structure search with the learned potential PET-MAD, 2 runs (126 to 144 atoms): 690 to 960 s each on 16 vCPUs (AMD EPYC).", "r²SCAN relaxation in our DFT code, 2 runs (126 to 144 atoms): 93 to 289 s each on 16 vCPUs (AMD EPYC).", "r²SCAN single point in our DFT code (144 atoms): 1,163 s on 16 vCPUs (AMD EPYC).", "r²SCAN single point in our DFT code (126 atoms): 225 s on 16 vCPUs (Intel Xeon)."]}